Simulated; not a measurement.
{"formula": "Ca2ScTaN4", "space_group": "P2/m", "property": "relaxed structure and formation energy", "method": {"name": "r²SCAN", "program": "dft", "known_error": "On compounds other than oxides and halides in our tests, it missed measured formation enthalpies by 0.06 eV per atom and volumes by 1.6% on average. Its competing phases and elements may have used any of our builds. Put on one zero, their energies agreed within 0.13 meV per atom in nine of ten, but about one magnetic run in fifty ended in another state."}, "notes": ["A learned potential took the relaxation's first steps, and DFT finished it. No distortion of lower symmetry was looked for, except any that an order of spins or orbitals brings, so the crystal may be unstable against one.", "The values with spin–orbit coupling rest on a further run, with no atom moved. All the others leave it out.", "The hull is built from a list of measured and predicted phases of these elements, in the same method. Most of those were relaxed by a learned potential and then loosely by DFT, which in a few left the potential's cell as it was.", "In our tests the cohesive energies of 22 transition metals missed by 0.4 eV per atom on average, and a compound carries its elements' errors in proportion.", "A label such as Ca1 counts that element's sites, in the structure's order.", "Through its 6 N, Ca1 shares edges with 6 Ca, 4 Sc and 2 Ta, and corners with 6 Ta. Through its 6 N, Ca2 shares edges with 6 Ca, 2 Sc and 4 Ta, and corners with 6 Sc. Through its 6 N, Sc shares edges with 6 Ca, 2 Sc and 4 Ta, and corners with 6 Ca. Through its 6 N, Ta shares edges with 6 Ca, 4 Sc and 2 Ta, and corners with 6 Ca.", "The formation energy is relative to fcc Ca, hcp Sc (ferromagnetic in r²SCAN, unlike the real metal; the moments lower that metal by about 40 meV per Sc atom), bcc Ta and N₂ molecules.", "Our list of phases has no other structure of this formula, so none was compared."], "caution": "Some of these results are doubtful; see the notes after them.", "structure": {"cell": {"a": 5.597, "b": 3.223, "c": 5.823, "beta": 108.54}, "sites": [["Ca", "1a", 0, 0, 0], ["Ca", "1e", 0.5, 0.5, 0], ["Sc", "1f", 0, 0.5, 0.5], ["Ta", "1g", 0.5, 0, 0.5], ["N", "2m", 0.2542, 0, 0.7099], ["N", "2n", 0.2752, 0.5, 0.2894]], "relaxed_in": "r²SCAN", "before_relaxation": {"source": "a calculated one from the Alexandria database", "space_group": "P2/m", "cell": {"a": 5.63, "b": 3.241, "c": 5.854, "beta": 108.56}, "sites": [["Ca", "1a", 0, 0, 0], ["Ca", "1e", 0.5, 0.5, 0], ["Sc", "1f", 0, 0.5, 0.5], ["Ta", "1g", 0.5, 0, 0.5], ["N", "2m", 0.2538, 0, 0.7102], ["N", "2n", 0.2749, 0.5, 0.289]]}}, "values": {"formation_energy_eV_per_atom": -1.631, "energy_above_hull_meV_per_atom": 24, "cohesive_energy_eV_per_atom": 6.04, "band_gap_eV": 0.27, "gap_is_direct": true, "least_direct_gap_eV": 0.27, "density_g_per_cm3": 6.04, "volume_Å3_per_atom": 12.45, "magnetic_order": "none", "formation_energy_with_spin_orbit_eV_per_atom": -1.629, "band_gap_with_spin_orbit_eV": 0.27, "least_direct_gap_with_spin_orbit_eV": 0.27, "dimensions_of_bonding": 3, "is_polar": false, "nearest_neighbours_Å": {"Ta–N": 2.11, "Sc–N": 2.24, "Ca–N": 2.4}, "neighbours": {"Ca1": "6 N (4 at 2.48 and 2 at 2.53 Å) [CaN₆ octahedron, angles 81 to 99°]", "Ca2": "6 N (2 at 2.40 and 4 at 2.42 Å) [CaN₆ octahedron, angles 80 to 100°]", "Sc": "6 N (4 at 2.24 and 2 at 2.25 Å), 2 Sc at 3.22 Å and 4 Ta at 3.23 Å [ScN₆ octahedron, angles 83 to 97°]", "Ta": "6 N (2 at 2.11 and 4 at 2.17 Å), 2 Ta at 3.22 Å and 4 Sc at 3.23 Å [TaN₆ octahedron, angles 84 to 96°]", "N1": "1 Ta at 2.11 Å, 2 Sc at 2.24 Å and 3 Ca (2 at 2.42 and 1 at 2.53 Å)", "N2": "2 Ta at 2.17 Å, 1 Sc at 2.25 Å and 3 Ca (1 at 2.40 and 2 at 2.48 Å)"}, "shortest_distances_of_other_pairs_Å": {"Ca–Ca": 3.22, "Ca–Sc": 3.33, "Ca–Ta": 3.33}, "lowest_mixture_of_other_formulas": [{"formula": "Ca2TaN3", "space_group": "Cmc2_1", "share_of_atoms": 0.75, "formation_energy_eV_per_atom": -1.48, "structure_is_by_analogy": true}, {"formula": "ScN", "space_group": "Fm-3m", "share_of_atoms": 0.25, "formation_energy_eV_per_atom": -2.18, "structure_is_from": "the Materials Project"}], "energy_above_that_mixture_meV_per_atom": 24}, "notes_on_the_results": {"notes": ["With a gap as narrow as this crystal's, r²SCAN can put the wrong valley lowest, as it does in Ge.", "No moments survive from a start with parallel spins.", "The band gap is direct, at Γ.", "Spin–orbit coupling changes the gap by at most a third, and on average narrows the direct gaps by under a third of the least one, so the bands are taken not to be inverted by it.", "In r²SCAN, a gap as narrow as this crystal's is often half the real one, or less."]}, "run_times": {"relaxation_and_ground_state": ["The learned potential PET-MAD, first guess at the structure, which DFT may not use (8 atoms): 12 s on 4 vCPUs (AMD EPYC).", "r²SCAN single point, 6 runs (8 atoms): from 8 s (120 k-points) to 19 s (384 k-points) on 4 vCPUs (AMD EPYC), summing to 73 s.", "r²SCAN relaxation (8 atoms, 200 k-points, 5 steps): 8 s on 16 vCPUs (AMD EPYC).", "r²SCAN single point with band energies (8 atoms, 240 k-points, bands at 356 k-points): 7 s on 16 vCPUs (AMD EPYC).", "r²SCAN single point with band energies (8 atoms, 240 k-points, bands at 5 k-points): 10 s on 4 vCPUs (AMD EPYC).", "r²SCAN+SOC single point with band energies, 2 runs (8 atoms, 120 k-points): 7 s (bands at 13 k-points) and 15 s (with a search for the band edges over many further k-points) on 16 vCPUs (AMD EPYC).", "Together these used 16 vCPU-minutes."]}}